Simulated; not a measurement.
{"formula": "RbY3F10", "space_group": "Fm-3m", "property": "electric field gradients and quadrupole couplings", "method": {"name": "r²SCAN", "program": "dft", "known_error": "In our tests on 74 crystals, 83 quadrupole couplings of various elements lay typically 10% from the measured ones, and within 25% four times in five, though small ones can be far off."}, "notes": ["The gradients are for atoms at rest. Vzz is the tensor's principal value of largest size. A site's number counts its element's sites in the structure's order.", "The remaining notes are on the crystal's structure and ground state.", "The gap of a halide in r²SCAN is typically 25 to 35% too narrow, by our tests."], "structure": {"cell": {"a": 11.589}, "sites": [["Rb", "8c", 0.25, 0.25, 0.25], ["Y", "24e", 0.2599, 0, 0], ["F", "32f", 0.3893, 0.3893, 0.3893], ["F", "48h", 0, 0.1655, 0.1655]], "relaxed_in": "r²SCAN", "starting_structure": "a calculated one from the Materials Cloud three-dimensional crystals database, as copied in the data set Massive Atomic Diversity"}, "values": {"sites": {"Rb": {"Vzz_1e21_V_per_m2": 0.0}, "Y": {"Vzz_1e21_V_per_m2": 3.43, "asymmetry": 0.0}, "F1": {"Vzz_1e21_V_per_m2": -2.55, "asymmetry": 0.0, "Vzz_axis": "along ⟨111⟩"}, "F2": {"Vzz_1e21_V_per_m2": 5.05, "asymmetry": 0.33, "Vzz_axis": "along ⟨110⟩"}}}, "ground_state": {"method": "r²SCAN", "program": "dft", "energy_above_hull_meV_per_atom": 0, "magnetic_order": "none"}, "notes_on_the_results": {"notes": ["By Löwdin's projections, F1's p orbital along the axis of Vzz holds 1.91 electrons, and the two across it 1.87 each on average; F2's p orbital along the axis of Vzz holds 1.82 electrons, and the two across it 1.91 each on average. These counts move charge from anions to cations, so they compare only between sites with like neighbours, and to about 0.03 electron. In our tests an imbalance of under 0.2 electron followed the gradient poorly."]}, "run_times": {"this_property": ["r²SCAN single point with electric field gradients (28 atoms, 5×5×5 k-mesh): 9 s on 4 vCPUs (AMD EPYC).", "r²SCAN single point (28 atoms, 5×5×5 k-mesh): 16 s on 4 vCPUs (AMD EPYC).", "Together these used 1.7 vCPU-minutes."]}}